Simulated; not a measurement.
{"formula": "Li2MgSbH", "space_group": "P4/mmm", "property": "band gap", "method": {"name": "HSE06, without phonons or spin–orbit coupling, but for the values that name the coupling", "program": "dft", "known_error": "In our tests HSE06 closed several narrow gaps, of up to 0.3 eV, and an optical one of 0.75 eV. A zero can also be false where the real crystal has a lower symmetry."}, "structure": {"cell": {"a": 4.199, "c": 4.382}, "sites": [["Li", "2e", 0, 0.5, 0.5], ["Mg", "1a", 0, 0, 0], ["Sb", "1c", 0.5, 0.5, 0], ["H", "1b", 0, 0, 0.5]], "relaxed_in": "r²SCAN", "starting_structure": "a calculated one from the Alexandria database"}, "values": {"band_gap_eV": 0.0, "band_gap_with_spin_orbit_eV": 0.0}, "ground_state": {"method": "r²SCAN", "program": "dft", "energy_above_hull_meV_per_atom": 70, "band_gap_eV": 0.0, "band_gap_with_spin_orbit_eV": 0.0, "magnetic_order": "none"}, "notes_on_the_results": {"notes": ["When HSE06 is made self-consistent with spin–orbit coupling, there is still no gap."]}, "run_times": {"this_property": ["HSE06 single point with band energies (5 atoms, 216 k-points, bands at 4 k-points): 9 s on 16 vCPUs (Intel Xeon).", "r²SCAN+SOC single point with band energies (5 atoms, 320 k-points, with a search for the band edges over many further k-points): 5 s on 16 vCPUs (Intel Xeon).", "HSE06+SOC single point with band energies (5 atoms, 216 k-points, bands at 2 k-points): 55 s on 16 vCPUs (Intel Xeon).", "Together these used 18 vCPU-minutes."]}}